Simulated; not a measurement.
{"formula": "CaLaCu", "space_group": "I4mm", "property": "magnetic ground state among collinear orders", "method": {"name": "r²SCAN+rVV10", "program": "dft", "known_error": "On metals with no moment on V to Ni or in an f shell in our tests, it told rightly whether a magnet has a net moment or is an antiferromagnet in 4 of 7, gave moments to 7 of 18 that have no magnetic order, and made weak magnets' moments several times too large. Its competing phases and elements may have used any of our builds. Put on one zero, their energies agreed within 0.13 meV per atom in nine of ten, but about one magnetic run in fifty ended in another state."}, "notes": ["The moments are spins alone, and a site's is that within a sphere whose radius is about 0.4 of its atom's shortest bond.", "The polarisation is averaged over about 0.1 eV."], "caution": "Some of these results are doubtful; see the notes after them.", "values": {"magnetic_order": "ferromagnetic", "kind_of_order_is_decided_in_this_method": true, "net_moment_μB_per_formula_unit": 0.48, "magnetisation_T": 0.065, "site_moments_μB": {"Ca": 0.06, "La": 0.08, "Cu": 0.04}, "spin_polarisation_at_fermi_level_percent": 2, "list_of_orders": [{"order": "parallel spins", "energy_meV_per_magnetic_atom": 0}, {"order": "no moments", "energy_meV_per_magnetic_atom": 9.3}]}, "structure": {"cell": {"a": 3.584, "c": 13.421}, "sites": [["Ca", "2a", 0, 0, 0], ["La", "2a", 0, 0, 0.2589], ["Cu", "2a", 0, 0, 0.6334]], "relaxed_in": "r²SCAN+rVV10", "starting_structure": "a calculated one from the Alexandria database"}, "ground_state": {"method": "r²SCAN+rVV10", "program": "dft", "energy_above_hull_meV_per_atom": 86}, "notes_on_the_results": {"notes": ["By their coarse meshes of k-points, the list's energies can be several meV off.", "Another structure of this formula, one from Alexandria in space group Cmcm, lies 57 meV per atom below the crystal.", "DFT often gives a metal weak moments that the real one lacks, so this one's may not be real.", "This is the lowest state found from five collinear starts. The list's distances and energies, per La, are from rougher runs with fewer k-points, on the structure relaxed from parallel spins. With the two compared states relaxed and with the full k-points, the best other state lies 9.4 meV per La higher. Most of the moment lies outside the spheres of the atoms that count as magnetic, so these energies aren't couplings between those atoms' spins."]}}